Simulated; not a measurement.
{"formula": "Cu2GeS3", "space_group": "Cmc2_1", "property": "band gap", "method": {"name": "HSE06, without phonons or spin–orbit coupling, but for the values that name the coupling", "program": "dft", "known_error": "In our tests on 80 compounds of Cu or Ag, HSE06 missed the measured gap by 0.35 eV on average, and was usually too narrow."}, "structure": {"cell": {"a": 11.091, "b": 6.436, "c": 6.15}, "sites": [["Cu", "8b", 0.1643, 0.1651, 0], ["Ge", "4a", 0, 0.3259, 0.476], ["S", "4a", 0, 0.333, 0.8579], ["S", "8b", 0.1668, 0.1692, 0.3702]], "relaxed_in": "r²SCAN", "starting_structure": "a calculated one from the Open Quantum Materials Database"}, "values": {"band_gap_eV": 1.5, "gap_type": "direct", "valence_top_at": "Γ", "conduction_bottom_at": "Γ", "least_direct_gap_eV": 1.5, "band_gap_with_spin_orbit_eV": 1.47}, "measured": ["Measured on Cu2GeS3 (Cc): band gap 1.59 eV (exciton photoluminescence).", "Measured on Cu2GeS3 (Cc): band gap 1.65 eV (powder, 295 K, quantum-efficiency edge)."], "ground_state": {"method": "r²SCAN", "program": "dft", "energy_above_hull_meV_per_atom": 16, "band_gap_eV": 0.7, "magnetic_order": "none"}, "notes_on_the_results": {"notes": ["The gap with spin–orbit coupling is HSE06's, less the 0.03 eV that the coupling takes from the gap in r²SCAN on this structure.", "The remaining notes are on the crystal's structure and ground state.", "Another structure of this formula, one from the Materials Project in space group Cc, lies 7 meV per atom below the crystal."]}, "run_times": {"this_property": ["HSE06 single point with band energies (12 atoms, 105 k-points, bands at 5 k-points): 56 s on 16 vCPUs (AMD EPYC).", "r²SCAN+SOC single point with band energies (12 atoms, 72 k-points, with a search for the band edges over many further k-points): 45 s on 16 vCPUs (AMD EPYC).", "Together these used 27 vCPU-minutes.", "Of these, the runs added for a study of the band edges with spin–orbit coupling (methods run: r²SCAN+SOC) used 12 vCPU-minutes.", "A calculation may also rest on runs that weren't added for it."]}}